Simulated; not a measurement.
{"formula": "Mn2Pd8Si", "space_group": "Immm", "property": "Bader charges", "method": {"name": "r²SCAN, with Bader's analysis of the density", "program": "our DFT code", "known_error": "In our tests on over 100 crystals, our DFT code's and VASP's mean charges of an element differed by 0.01 e in the median, and by about 0.3 e at most, in perchlorates, where our DFT code's match a calculation with all the electrons."}, "notes": ["Sites are numbered by element in the order of the structure's list, and are given only where an element's atoms differ by 0.05 e or more.", "A Bader charge is not an oxidation state: in a salt it's usually smaller, and in an alloy it also counts how the atoms share the space.", "Our own script averages the atoms' charges, and gives any maximum of the density on a bond between two like atoms of a non-metal or metalloid to those atoms.", "Electrons between the atoms, as in an electride, count as an atom's unless the density has a maximum there.", "The remaining notes are on the crystal's structure and ground state.", "r²SCAN can give a metal moments that are too large, or that the real one lacks, and can choose the wrong order."], "values": {"mean_charges_e": {"Mn": 0.94, "Pd": -0.39, "Si": 1.24}, "charges_of_unlike_sites_e": {"Pd1": -0.26, "Pd2": -0.31, "Pd3": -0.5}, "mean_basin_volumes_Å3": {"Mn": 11.0, "Pd": 16.8, "Si": 9.2}}, "structure": {"cell": {"a": 4.425, "b": 5.649, "c": 13.264}, "sites": [["Mn", "4i", 0, 0, 0.1885], ["Pd", "4g", 0, 0.2475, 0], ["Pd", "4j", 0.5, 0, 0.3161], ["Pd", "8l", 0, 0.2596, 0.3651], ["Si", "2c", 0.5, 0.5, 0]], "relaxed_in": "r²SCAN", "starting_structure": "a calculated one from the Alexandria database"}, "ground_state": {"method": "r²SCAN", "program": "our DFT code", "energy_above_hull_meV_per_atom": 56, "magnetic_order": "antiferromagnetic"}, "run_times": {"this_property": ["Our DFT code, r²SCAN single point with Bader charges (22 atoms, 270 k-points, spin-polarised): 2.6 min on 16 vCPUs (Intel Xeon)."]}}